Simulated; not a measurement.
{"material": "amorphous Si₇₉B₂₁ oxide", "family": "silicate glasses and oxynitrides", "design": {"base": "Si", "second": "B", "second_percent": 21, "third": null, "third_percent": 0, "fourth": null, "fourth_percent": 0, "nitrogen": 0}, "nominal_atomic_percent": {"B": 7.25, "O": 65.46, "Si": 27.29}, "method": "The learned potential PET-MAD-S 1.6 cooled 6 melts of about 100 atoms (starting temperature 4300 to 4500 K) at 120 K/ps, with its pressure corrected to DFT's, to 45% of their starting temperature, and then to 300 K in a few ps. r²SCAN+rVV10 then relaxed each glass's atoms and volume at 0 K. Springs kept the hot anions from pairing. So fast a quench leaves more disorder than a real glass has, and the composition may really crystallise or unmix. VASP then calculated the cells in r²SCAN+rVV10 at one k-point, without spin. A cell counts as relaxed if no force is over 0.15 eV/Å. A learned potential proposes how the ions follow a strain or a field, and directions in which it slides are pinned. That can leave one cell's modulus a fifth too high. The moduli are Voigt's averages, an upper bound. Neighbours are counted within 1.32 times the cation's usual distance to its three nearest anions, and their means are over the cations. The mean bond length averages each kind of bond's median. The formation energy is from the elements' crystals and molecules, whose runs had their own cutoff and k-meshes, with no correction. The electrons' responses are plain r²SCAN's. The spectrum is of independent electrons on a finer mesh, with the empty bands raised by HSE06's shift. Tauc's line is fitted where α is 30,000 to 200,000 per cm, and no gap is given where it ends well below the cells' lowest transitions. The index is at 633 nm, from ε∞ in a finite field, with that spectrum's dispersion.", "check_against_measurements": {"summary": "Against measurements on dense films and bulk glasses of oxides and oxynitrides, this method's mean error, and its root-mean-square error in a change, were: density 1% low and 5% (45 cases); Young's modulus 18% low and 21% (29 cases); index 1% high and 3% (34 cases); dielectric constant κ 3% low and 37% (76 cases); Tauc gap 13% low and 23% (31 cases, and 1 with no value). Over amorphous materials of all sorts, they were 1% high and 2% for 50 bond lengths, and 1% high and 13% for 53 coordination numbers. No formation energy or thermal conductivity was compared.", "properties": {"density": {"bar": "met", "least_change_taken_as_resolved": "12%"}, "Young's modulus": {"bar": "missed, with an error in a change of 21% (23% among films), against a bar of 11% and 64% for predicting no change", "least_change_taken_as_resolved": "26%"}, "refractive index": {"bar": "missed, with an error in a change of 4.1% among films, against a bar of 3.5% and 19% for predicting no change", "least_change_taken_as_resolved": "7%"}, "dielectric constant κ": {"bar": "missed, with an error in a change of 37% (45% among films), against a bar of 15% and 90% for predicting no change", "least_change_taken_as_resolved": "45%"}, "Tauc gap": {"bar": "missed, with an error in a change of 23%, against a bar of 9% and 39% for predicting no change", "least_change_taken_as_resolved": "26%"}, "mean bond length": {"bar": "missed, with an error in a change of 2.7% among films, against a bar of 2% and 22% for predicting no change", "least_change_taken_as_resolved": "4%"}, "mean coordination number": {"bar": "missed, with an error in a change of 13% (15% among films), against a bar of 10% and 69% for predicting no change", "least_change_taken_as_resolved": "17%"}}}, "caution": "Some of these results are doubtful; see the notes after them.", "density_g_per_cm3": {"mean": 2.194, "standard_error": 0.042, "cells": 6}, "youngs_modulus_gpa": {"mean": 52.673, "standard_error": 2.823, "cells": 6}, "refractive_index": {"mean": 1.465, "standard_error": 0.012, "cells": 4}, "static_dielectric_constant": {"mean": 3.696, "standard_error": 0.101, "cells": 4}, "tauc_gap_ev": {"mean": 8.288, "standard_error": 0.116, "cells": 4}, "mean_coordination": {"mean": 3.773, "standard_error": 0.011, "cells": 6}, "mean_bond_length_angstrom": {"mean": 1.578, "standard_error": 0.002, "cells": 6}, "formation_energy_ev_per_atom": {"mean": -2.877, "standard_error": 0.006, "cells": 6}, "reuss_lower_bound_on_youngs_modulus_gpa": 38.273, "neighbours": {"B": {"O": {"number": 2.932, "median_distance_angstrom": 1.368}}, "O": {"B": {"number": 0.329, "median_distance_angstrom": 1.368}, "Si": {"number": 1.663, "median_distance_angstrom": 1.62}}, "Si": {"O": {"number": 4.0, "median_distance_angstrom": 1.62}}}, "spectrum": {"note": "Near and below the gap it includes the defect states that so fast a quench leaves.", "photon_energy_ev": [7.3, 7.8, 8.3, 8.8, 9.3, 9.8, 10.3, 10.8, 11.3], "epsilon_2": [0.002, 0.009, 0.039, 0.11, 0.343, 0.811, 1.309, 1.434, 1.697]}, "notes_on_the_results": {"known_limit": "Over the 6 cells of amorphous Si₇₉B₂₁ oxide, 3 of the 44 B atoms have only two neighbours. The learned potential's fast quench often leaves such atoms, so boron's coordination here, and the properties that depend on it, needn't be a real glass's.", "remarks": ["HSE06's highest filled and lowest empty levels at Γ, which may be a defect's, lie 7.27, 7.35, 7.21, 7.28 eV apart in the cells. It puts the six levels on each side of the gap 1.14 eV further apart, on average, than r²SCAN does.", "Tauc's line is fitted to the cells' mean r²SCAN spectrum of independent electrons, raised by that much, where α is 30,000 to 200,000 cm⁻¹. α first reaches 10,000 cm⁻¹ at 8.35 eV and 100,000 cm⁻¹ at 9.40 eV.", "The cells' own indices are 1.443, 1.453, 1.472, 1.495, and those cells' mean density is 2.177 g/cm³."]}, "run_times": ["melt and quench on the learned potential PET-MAD-S 1.6 (with VASP's single points, to correct its pressure), 6 runs (96 to 104 atoms): 4,156 to 9,091 s each on 4 vCPUs (AMD EPYC, Intel Xeon).", "r²SCAN+rVV10 relaxation in VASP, 6 runs (96 to 104 atoms): 273 to 1,172 s each on 16 vCPUs (AMD EPYC, Intel Xeon).", "r²SCAN response to a field in VASP, 4 runs (96 to 101 atoms): 721 to 2,018 s each on 16 vCPUs (AMD EPYC, Intel Xeon).", "r²SCAN response to a field in VASP (again, by damped steps, as the Born charges had missed their sum rule), 3 runs (96 to 101 atoms): 879 to 1,903 s each on 16 vCPUs (AMD EPYC, Intel Xeon).", "r²SCAN+rVV10 force constants in VASP, 4 runs (96 to 101 atoms): 388 to 584 s each on 16 vCPUs (AMD EPYC, Intel Xeon).", "r²SCAN+rVV10 elastic constants in VASP, 6 runs (96 to 104 atoms): 499 to 1,132 s each on 16 vCPUs (AMD EPYC, Intel Xeon).", "HSE06 levels in VASP, 4 runs (96 to 101 atoms): 123 to 170 s each on 16 vCPUs (AMD EPYC, Intel Xeon).", "r²SCAN optical spectrum in VASP, 4 runs (96 to 101 atoms): 398 to 609 s each on 16 vCPUs (AMD EPYC)."]}